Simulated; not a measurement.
{"material": "amorphous SiO₂/largely crystalline HfO₂ with an oxide layer of 75% Yb and 25% Mg", "family": "dipole layers between amorphous silica and largely crystalline hafnia", "design": {"dopant": "Mg", "codopant": "Yb", "share": 75}, "added_cations_1e14_per_cm2": {"Mg": 1.81, "Yb": 5.44}, "method": "Learned potentials made this structure. NEP89 quenched the two films, and PET-MAD relaxed them, and then, with every mass set to 25 u, melted the middle of the stack at 5000 K, held it at 3200 K for 4.5 ps, cooled it to 1400 K in 9 ps and then to 100 K, and relaxed it. r²SCAN in VASP at 420 eV (PAW, Γ point, dipole correction) then relaxed it for up to 12 steps, towards 0.12 eV/Å. Atoms tagged 0 stayed where the potentials put them, and those tagged 2 moved as one body. A threshold shift is the vacuum step of a blank, which is the same stack with a layer of HfO₂, less this stack's. The learned potential is poor for open 4f shells, so it melted Lu in place of Yb, and only the DFT relaxation tells the two apart. There Yb is trivalent, with its 4f electrons held in the core, so their levels are left out of the gap. Our DFT code has no PAW file of Eu, Gd or Yb with 4f in the core, so VASP calculated these cells. The undoped ones are our DFT code's.", "check_against_measurements": "This method missed its check: for six elements, differences between mean shifts were 0.32 V off, where 0.25 was allowed and predicting no change gives 0.44. That supports a large change's direction, and not its size. The other quantities are unchecked. No measured shift was compared for Yb.", "limits": "There is no silicon channel, gate metal or fixed charge, and the layer was put at the interface by hand. The potentials have no explicit long-range electrostatics. PET-MAD's energies favour large dipoles more than r²SCAN's do, so it probably exaggerates differences between layers. The slab's free faces can set its gap. The melt's height is fixed by an assumed volume for each oxide, which the added thickness mostly repeats.", "note": "This is one small glass. Its step scatters from glass to glass by 0.6 to 1.2 V, depending on the layer, so only the mean of many is a prediction. A state's shares are of its weight inside VASP's PAW spheres, and another division would give other shares.", "zero_of_the_shifts": "The blank only adds HfO₂ to HfO₂, which should shift nothing, yet its vacuum step lies 0.26 ± 0.05 V from that of the stack with no layer, for an unknown cause. So the zero of these shifts is unsure by about that much, and those from the blank were mostly more negative than the measured ones.", "threshold_shift_of_all_cells_V": {"mean": -0.277, "standard_error": 0.067, "cells": 126, "mean_from_the_stack_with_no_layer": -0.003}, "r2SCAN": {"vacuum_step_hafnia_less_silica_eV": -0.678, "slab_gap_eV": 4.417, "highest_filled_state_shares": {"O": 0.91, "Si": 0.0, "Hf": 0.06, "Mg": 0.0, "Yb": 0.03}, "lowest_empty_state_shares": {"O": 0.17, "Si": 0.01, "Hf": 0.79, "Mg": 0.0, "Yb": 0.03}, "threshold_shift_V": -0.338, "largest_force_left_eV_per_angstrom": 0.08, "dopants": {"Mg": {"effective_coordination_number": 4.44, "oxygen_bond_angstrom": 2.006, "share_of_its_oxygens_on_Si": 0.6, "share_of_its_oxygens_on_Hf": 0.4}, "Yb": {"effective_coordination_number": 5.23, "oxygen_bond_angstrom": 2.2, "share_of_its_oxygens_on_Si": 0.52, "share_of_its_oxygens_on_Hf": 0.56}}, "Si_O_Si_bridges": 39, "oxygens_on_one_Si": 18, "O_O_bonds": 0}, "structure_from_the_learned_potentials": {"cell_angstrom": [10.5, 10.5, 29.0], "elements": "O Si O O O Si Si Si Si O O Si O O O O Si O O O O O O Si O Si O O O O O Si O O O O Si O O Si O O Si O Si Si O O O Si Si Si Si O Si Si O Si O O O Si Si O O O O O O O O O O Hf O O O Hf Hf Hf O O O Hf O O O O Hf Hf Hf Hf O Hf Hf O O O O O Hf Hf O O O Hf Hf Hf O O O O O O O Hf O O O O O O O Hf O O Hf Hf Hf O O Hf O O O O Hf O O O O O O Hf O O O Mg O O O O Yb O Yb Yb Yb Mg Yb Yb O O O", "tags": "1001110111111100000110001101011101111010101110000101000111010000011100012222111221212111111121221122212122212222111211122112121221112211221122121111111111111111111", "positions_angstrom": [[2.789, 2.133, 15.503], [4.524, 10.298, 5.898], [1.972, 4.996, 6.444], [2.972, 0.098, 9.481], [2.109, 4.59, 11.012], [2.741, 1.164, 10.655], [3.104, 3.962, 7.014], [3.929, 8.644, 16.179], [4.37, 9.508, 11.67], [0.971, 8.572, 10.348], [8.813, 6.837, 13.11], [9.949, 0.53, 15.767], [1.26, 1.314, 11.214], [7.251, 2.841, 10.254], [4.598, 0.019, 7.536], [3.506, 0.895, 5.235], [0.924, 6.164, 6.909], [7.426, 4.479, 6.291], [9.435, 8.549, 8.608], [2.724, 5.363, 13.534], [5.594, 9.303, 12.687], [1.912, 10.171, 6.84], [0.801, 6.593, 8.478], [9.848, 1.529, 6.242], [5.214, 7.87, 15.593], [9.954, 6.366, 12.133], [3.828, 8.836, 5.674], [6.527, 1.136, 12.112], [4.62, 3.964, 6.347], [1.433, 3.108, 13.34], [4.64, 4.796, 10.822], [10.467, 7.602, 9.445], [3.237, 8.404, 8.192], [6.075, 2.38, 16.46], [0.048, 4.899, 12.54], [3.143, 8.435, 12.023], [1.503, 8.545, 11.89], [7.57, 10.186, 7.491], [8.788, 2.44, 12.271], [2.565, 8.672, 6.718], [8.344, 9.787, 12.773], [9.697, 3.078, 6.649], [7.244, 2.555, 11.842], [6.441, 3.798, 12.581], [5.924, 5.139, 11.743], [2.15, 1.126, 6.118], [9.974, 0.565, 7.555], [9.91, 5.659, 6.525], [6.497, 2.114, 6.878], [3.378, 4.145, 10.072], [7.138, 0.727, 6.308], [6.846, 10.327, 13.041], [8.919, 4.444, 6.997], [8.658, 4.427, 8.616], [4.135, 9.626, 8.821], [7.33, 4.273, 9.512], [4.979, 9.248, 10.154], [1.691, 4.515, 12.594], [6.092, 4.233, 8.493], [0.797, 7.267, 12.602], [2.488, 2.455, 7.014], [8.942, 10.105, 8.374], [6.124, 3.7, 6.95], [1.508, 7.546, 6.235], [8.492, 1.073, 5.463], [7.122, 5.421, 10.652], [8.851, 0.196, 9.858], [9.742, 6.652, 10.554], [3.309, 4.565, 8.479], [6.03, 0.002, 5.362], [0.724, 1.404, 5.385], [3.468, 2.536, 10.207], [3.599, 2.648, 21.947], [5.349, 3.765, 22.228], [0.102, 5.175, 21.747], [5.342, 5.136, 23.697], [1.857, 9.028, 20.168], [6.018, 0.389, 16.374], [6.937, 5.603, 19.616], [7.102, 1.182, 23.338], [7.1, 10.425, 21.756], [10.289, 3.971, 17.862], [1.848, 10.386, 23.71], [4.247, 6.613, 14.226], [7.096, 7.899, 21.939], [4.674, 0.828, 18.254], [8.855, 9.441, 20.113], [7.712, 7.263, 19.007], [5.446, 2.726, 18.428], [3.54, 5.122, 19.587], [0.265, 5.087, 19.539], [9.913, 5.377, 16.332], [3.587, 5.176, 21.747], [8.859, 2.644, 18.468], [8.853, 3.764, 22.231], [8.846, 5.138, 23.698], [1.834, 3.955, 20.135], [3.412, 8.657, 17.754], [8.854, 10.386, 23.708], [5.35, 10.386, 23.711], [5.347, 9.016, 22.238], [3.508, 9.919, 19.45], [3.596, 10.424, 21.754], [2.024, 0.605, 18.739], [0.102, 2.649, 21.949], [3.593, 6.427, 23.332], [1.85, 3.766, 22.235], [0.27, 10.261, 19.56], [0.101, 10.426, 21.75], [0.095, 7.9, 21.942], [5.353, 2.329, 23.758], [1.842, 7.579, 23.762], [8.853, 4.222, 20.041], [7.03, 4.179, 18.045], [5.308, 3.796, 20.127], [3.601, 1.179, 23.338], [4.126, 10.241, 15.882], [10.419, 9.044, 18.006], [1.046, 0.103, 15.876], [1.852, 2.328, 23.765], [5.347, 7.576, 23.76], [6.666, 0.246, 14.576], [4.839, 5.107, 15.3], [7.094, 6.429, 23.327], [10.053, 6.477, 18.169], [7.092, 5.175, 21.743], [7.097, 10.147, 19.591], [8.847, 9.017, 22.234], [0.101, 1.177, 23.338], [5.119, 6.304, 19.451], [5.363, 9.302, 20.107], [8.687, 8.023, 17.383], [7.103, 2.65, 21.944], [8.843, 7.578, 23.759], [1.409, 5.426, 16.201], [2.001, 6.25, 18.988], [1.845, 9.017, 22.235], [3.595, 7.899, 21.948], [0.826, 9.723, 12.805], [7.961, 6.312, 16.427], [1.846, 5.137, 23.709], [8.851, 2.329, 23.765], [9.911, 1.527, 19.56], [0.095, 6.43, 23.332], [7.107, 9.638, 17.591], [10.115, 1.289, 14.284], [7.114, 1.6, 19.101], [9.832, 3.202, 13.714], [9.03, 9.678, 15.684], [8.873, 4.099, 15.163], [5.547, 6.309, 12.761], [3.842, 3.92, 17.901], [1.397, 7.517, 17.295], [3.617, 0.463, 11.928], [1.79, 1.095, 13.953], [9.762, 0.611, 11.621], [2.992, 4.119, 15.896], [2.595, 0.834, 16.896], [9.722, 8.505, 14.048], [6.881, 4.546, 15.878], [10.201, 7.39, 15.824], [9.247, 1.513, 16.84], [2.754, 7.844, 15.371]]}, "structure_after_r2SCAN": {"cell_angstrom": [10.5, 10.5, 29.0], "elements": "O Si O O O Si Si Si Si O O Si O O O O Si O O O O O O Si O Si O O O O O Si O O O O Si O O Si O O Si O Si Si O O O Si Si Si Si O Si Si O Si O O O Si Si O O O O O O O O O O Hf O O O Hf Hf Hf O O O Hf O O O O Hf Hf Hf Hf O Hf Hf O O O O O Hf Hf O O O Hf Hf Hf O O O O O O O Hf O O O O O O O Hf O O Hf Hf Hf O O Hf O O O O Hf O O O O O O Hf O O O Mg O O O O Yb O Yb Yb Yb Mg Yb Yb O O O", "tags": "1001110111111100000110001101011101111010101110000101000111010000011100012222111221212111111121221122212122212222111211122112121221112211221122121111111111111111111", "positions_angstrom": [[3.049, 2.026, 15.335], [4.524, 10.298, 5.898], [1.972, 4.996, 6.444], [2.973, 0.082, 9.497], [2.168, 4.548, 10.979], [2.822, 1.16, 10.675], [3.104, 3.962, 7.014], [4.113, 8.593, 16.041], [4.447, 9.462, 11.634], [0.993, 8.558, 10.31], [8.876, 6.737, 13.072], [10.082, 0.495, 15.589], [1.374, 1.342, 11.314], [7.236, 2.788, 10.204], [4.598, 0.019, 7.536], [3.506, 0.895, 5.235], [0.924, 6.164, 6.909], [7.426, 4.479, 6.291], [9.435, 8.549, 8.608], [2.844, 5.382, 13.437], [5.677, 9.219, 12.629], [1.912, 10.171, 6.84], [0.801, 6.593, 8.478], [9.848, 1.529, 6.242], [5.388, 7.771, 15.488], [9.996, 6.282, 12.069], [3.828, 8.836, 5.674], [6.616, 1.05, 12.054], [4.62, 3.964, 6.347], [1.576, 3.153, 13.412], [4.705, 4.775, 10.803], [10.464, 7.601, 9.431], [3.237, 8.404, 8.192], [6.23, 2.325, 16.241], [0.123, 4.825, 12.458], [3.22, 8.383, 11.933], [1.579, 8.471, 11.829], [7.57, 10.186, 7.491], [8.849, 2.411, 12.183], [2.565, 8.672, 6.718], [8.444, 9.677, 12.65], [9.697, 3.078, 6.649], [7.294, 2.488, 11.788], [6.491, 3.73, 12.544], [6.0, 5.093, 11.717], [2.15, 1.126, 6.118], [9.974, 0.565, 7.555], [9.91, 5.659, 6.525], [6.497, 2.114, 6.878], [3.446, 4.124, 10.056], [7.138, 0.727, 6.308], [6.954, 10.224, 12.952], [8.919, 4.444, 6.997], [8.658, 4.427, 8.616], [4.135, 9.626, 8.821], [7.34, 4.232, 9.499], [5.034, 9.25, 10.107], [1.779, 4.515, 12.562], [6.092, 4.233, 8.493], [0.862, 7.176, 12.498], [2.488, 2.455, 7.014], [8.942, 10.105, 8.374], [6.124, 3.7, 6.95], [1.508, 7.546, 6.235], [8.492, 1.073, 5.463], [7.197, 5.373, 10.64], [8.899, 0.201, 9.858], [9.745, 6.624, 10.512], [3.309, 4.565, 8.479], [6.03, 0.002, 5.362], [0.724, 1.404, 5.385], [3.556, 2.511, 10.189], [3.783, 2.519, 21.707], [5.533, 3.636, 21.989], [0.286, 5.046, 21.507], [5.526, 5.007, 23.458], [2.043, 8.928, 19.945], [6.206, 0.332, 16.269], [7.096, 5.474, 19.413], [7.286, 1.053, 23.098], [7.284, 10.296, 21.516], [10.429, 3.866, 17.683], [2.032, 10.257, 23.47], [4.394, 6.587, 14.137], [7.28, 7.77, 21.699], [4.749, 0.798, 18.021], [9.039, 9.277, 19.89], [7.888, 7.118, 18.843], [5.561, 2.671, 18.168], [3.706, 5.017, 19.363], [0.449, 4.964, 19.337], [10.079, 5.299, 16.199], [3.771, 5.047, 21.507], [8.965, 2.563, 18.266], [9.036, 3.635, 21.992], [9.03, 5.009, 23.459], [2.019, 3.829, 19.911], [3.566, 8.611, 17.596], [9.038, 10.257, 23.468], [5.533, 10.258, 23.472], [5.53, 8.888, 21.999], [3.678, 9.867, 19.286], [3.78, 10.295, 21.515], [2.176, 0.543, 18.604], [0.285, 2.52, 21.709], [3.776, 6.298, 23.092], [2.034, 3.637, 21.995], [0.445, 10.162, 19.351], [0.285, 10.297, 21.511], [0.279, 7.771, 21.702], [5.537, 2.2, 23.518], [2.026, 7.45, 23.522], [9.022, 4.083, 19.838], [7.186, 4.085, 17.844], [5.468, 3.669, 19.901], [3.784, 1.05, 23.098], [4.342, 10.167, 15.708], [10.616, 8.944, 17.818], [1.192, 0.165, 15.754], [2.036, 2.199, 23.525], [5.531, 7.447, 23.52], [6.84, 0.119, 14.49], [4.975, 5.042, 15.138], [7.278, 6.3, 23.088], [10.239, 6.38, 18.024], [7.276, 5.046, 21.503], [7.307, 10.065, 19.399], [9.031, 8.888, 21.995], [0.285, 1.048, 23.099], [5.292, 6.176, 19.232], [5.551, 9.255, 19.88], [8.863, 7.92, 17.277], [7.287, 2.521, 21.704], [9.026, 7.45, 23.519], [1.569, 5.354, 16.066], [2.169, 6.139, 18.822], [2.029, 8.888, 21.995], [3.779, 7.77, 21.708], [0.936, 9.638, 12.761], [8.147, 6.232, 16.287], [2.03, 5.008, 23.469], [9.034, 2.2, 23.525], [9.939, 1.351, 19.327], [0.279, 6.302, 23.092], [7.29, 9.517, 17.43], [10.235, 1.198, 14.068], [7.21, 1.477, 18.788], [9.945, 3.137, 13.609], [9.209, 9.619, 15.552], [9.029, 4.038, 15.036], [5.68, 6.311, 12.683], [3.99, 3.871, 17.658], [1.581, 7.42, 17.141], [3.716, 0.426, 11.918], [1.951, 1.065, 13.838], [9.856, 0.563, 11.631], [3.124, 4.034, 15.621], [2.821, 0.784, 16.773], [9.824, 8.414, 13.957], [7.035, 4.498, 15.682], [10.371, 7.307, 15.692], [9.327, 1.499, 16.599], [2.925, 7.818, 15.218]]}, "run_times": ["melt and quench of 2 cells with the learned potential PET-MAD, 64 runs (163 atoms): 2,110 to 5,695 s each on 4 vCPUs (AMD EPYC, Intel Xeon).", "r²SCAN relaxation in VASP, 128 runs (163 atoms): 940 to 15,876 s each on 16 vCPUs (AMD EPYC, Intel Xeon).", "HSE06 single point in VASP, 4 runs (163 atoms): 1,570 to 2,206 s each on 16 vCPUs (AMD EPYC)."]}